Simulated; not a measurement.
{"material": "amorphous Dy₀.₇Mg₀.₃O₁.₃₅ on GaN", "family": "amorphous insulators on GaN and silicon carbide", "design": {"channel": "GaN", "host": "Dy", "guest": "Mg", "share": 0.3, "nitrogen": 0}, "what": "one cell of amorphous Dy₀.₇Mg₀.₃O₁.₃₅", "formula": "Dy30Mg13O58", "method": "Quenched from the melt with the learned potential PET-MAD, which also gave the vibrations, and relaxed with its cell in r²SCAN (our DFT code). The gap with vibrations is from one snapshot, so its difference from the gap at rest is noisy. A gap is at Γ. It passes over one filled level for every 20 anions, and up to as many empty ones that are spread over fewer than ten atoms. The optical permittivity is from r²SCAN in VASP.", "check_against_measurements": {"summary": "Barriers for holes were compared with 18 photoemission values from three groups, mostly of simple oxides on GaN. A change of insulator within one group's values was 0.63 eV off, against 1.03 eV for predicting no change, but among the metal oxides alone it was hardly better than predicting no change. Barriers for electrons failed the same check (1.6 eV off, no better than no change), and oxynitrides, the interface's own dipole and the other properties are unchecked.", "properties": {"barrier for holes": {"bar": "missed, with an error in a change of 0.63 eV, where 0.5 was allowed and predicting no change gives 1.03", "least_change_taken_as_resolved": "0.65 eV"}}, "failed": {"barrier for electrons": "an error in a change of 1.63 eV, against a bar of 0.50 and 1.60 for predicting no change"}}, "known_limit": "Against 12 measured cases on GaN and SiC, ten of this method's conduction edges were within about 0.8 eV, as often high as low. MgO's was about 3 eV too low, and that of an oxide of Al and Ti 1.5 eV too high. So a change in the barrier for electrons between insulators was no better than predicting none. Where our DFT code holds a lanthanide's 4f shell in the core, it uses pslibrary's PAW files with an added f projector. That projector was set by agreement with VASP, so a repeat in VASP isn't wholly independent.", "caveats": ["The learned potential treated Dy as Y. DFT has Dy with its 4f shell in the core, so the edges leave out any 4f levels.", "By our own rule, a cell is partly crystallised if its cations' strongest Bragg peak is over half a perfect crystal's. Glassy ones have 0.15 to 0.4 of it, and some lie between.", "The hybrid's gaps of these glasses can miss those of real films by about 2 eV either way. Silica's is 9.9 eV against a measured 8.9 (Afanas'ev and Stesmans, 2000), and MgO's barriers on GaN are 2.3 eV for holes and 0.1 for electrons, against a measured 1.2 and 2.8 (Supardan and colleagues, 2019)."], "quench_ps": 13.8, "partly_crystallised": false, "density_g_cm3": 7.192, "optical_permittivity_zz": 3.657, "gap_ev": {"r2scan": 3.946, "hse06": 4.908, "dielectric_dependent_pbe0": 5.851, "dielectric_dependent_pbe0_with_vibrations": 5.569}, "cations": {"Dy": {"anions_around": 6.233, "median_bond_angstrom": 2.294}, "Mg": {"anions_around": 4.538, "median_bond_angstrom": 2.007}}, "largest_force_left_ev_angstrom": 0.042, "structure_from_learned_potential": {"lattice_angstrom": [[11.267, 0.0, 0.0], [0.0, 11.267, 0.0], [0.0, 0.0, 11.267]], "sites_fractional": [["O", 0.9537, 0.9073, 0.8905], ["O", 0.8578, 0.9909, 0.6511], ["O", 0.1581, 0.327, 0.053], ["O", 0.5468, 0.1449, 0.6858], ["Dy", 0.3877, 0.52, 0.636], ["O", 0.7864, 0.7551, 0.4501], ["O", 0.0602, 0.1345, 0.2824], ["O", 0.2707, 0.823, 0.925], ["O", 0.929, 0.7215, 0.6728], ["Dy", 0.9171, 0.0549, 0.1881], ["Dy", 0.1368, 0.9643, 0.834], ["O", 0.776, 0.717, 0.9112], ["O", 0.3994, 0.4767, 0.9903], ["Dy", 0.4437, 0.9664, 0.318], ["O", 0.3301, 0.3427, 0.5521], ["O", 0.2828, 0.9792, 0.2002], ["Dy", 0.7112, 0.8637, 0.3104], ["O", 0.9388, 0.4132, 0.9497], ["Mg", 0.4917, 0.401, 0.125], ["O", 0.792, 0.6989, 0.2025], ["Dy", 0.687, 0.6505, 0.5923], ["Mg", 0.9328, 0.1519, 0.6189], ["Mg", 0.4775, 0.2727, 0.6007], ["Dy", 0.3809, 0.2775, 0.3553], ["O", 0.0186, 0.4979, 0.7084], ["Dy", 0.9367, 0.882, 0.5038], ["Dy", 0.4228, 0.0596, 0.822], ["Mg", 0.6032, 0.4598, 0.4133], ["O", 0.0388, 0.7303, 0.4187], ["O", 0.7403, 0.2092, 0.9731], ["Mg", 0.0559, 0.2669, 0.9176], ["O", 0.2509, 0.6046, 0.7431], ["O", 0.381, 0.2692, 0.1586], ["Dy", 0.2882, 0.9463, 0.5666], ["Dy", 0.1958, 0.1657, 0.1508], ["O", 0.5064, 0.3907, 0.7405], ["Dy", 0.8719, 0.4021, 0.6016], ["Dy", 0.894, 0.5743, 0.8353], ["Dy", 0.9765, 0.3066, 0.3451], ["Mg", 0.3311, 0.7612, 0.766], ["O", 0.192, 0.3078, 0.3384], ["Dy", 0.9001, 0.6042, 0.355], ["O", 0.9809, 0.1494, 0.0284], ["O", 0.3376, 0.1006, 0.4258], ["Dy", 0.8851, 0.8039, 0.0533], ["Dy", 0.6147, 0.6362, 0.1548], ["Dy", 0.6472, 0.2621, 0.8058], ["Dy", 0.6169, 0.0738, 0.0473], ["O", 0.078, 0.2381, 0.5467], ["O", 0.8459, 0.2452, 0.4845], ["O", 0.2572, 0.5691, 0.491], ["O", 0.5007, 0.2056, 0.9309], ["O", 0.1158, 0.9663, 0.4655], ["O", 0.6487, 0.457, 0.0541], ["O", 0.2574, 0.0865, 0.9626], ["O", 0.821, 0.2403, 0.7271], ["O", 0.5179, 0.6854, 0.001], ["O", 0.1975, 0.3326, 0.8159], ["O", 0.1848, 0.8324, 0.6834], ["O", 0.0378, 0.1363, 0.7826], ["Dy", 0.2925, 0.6515, 0.0226], ["Dy", 0.8131, 0.3491, 0.0837], ["O", 0.5623, 0.2937, 0.4442], ["O", 0.4501, 0.8992, 0.715], ["Dy", 0.5861, 0.8162, 0.8671], ["O", 0.5778, 0.0844, 0.2359], ["Mg", 0.1744, 0.4044, 0.4857], ["Mg", 0.3254, 0.941, 0.0399], ["Mg", 0.8465, 0.8403, 0.7664], ["O", 0.1133, 0.5887, 0.972], ["O", 0.8158, 0.2274, 0.2371], ["Mg", 0.0566, 0.4649, 0.0783], ["O", 0.9411, 0.4556, 0.2111], ["O", 0.3325, 0.8305, 0.4162], ["O", 0.4913, 0.6577, 0.7581], ["O", 0.5212, 0.5858, 0.505], ["O", 0.8403, 0.9969, 0.3681], ["O", 0.0066, 0.4691, 0.463], ["O", 0.5365, 0.7782, 0.2706], ["Dy", 0.1594, 0.8419, 0.2948], ["Dy", 0.3873, 0.6534, 0.3614], ["O", 0.6885, 0.8076, 0.6973], ["O", 0.2654, 0.077, 0.7096], ["Mg", 0.1482, 0.4955, 0.8248], ["O", 0.6835, 0.0011, 0.848], ["Dy", 0.8663, 0.0898, 0.8701], ["O", 0.4852, 0.9499, 0.9801], ["Dy", 0.3288, 0.3021, 0.9531], ["Dy", 0.7011, 0.1559, 0.3809], ["Mg", 0.1563, 0.1336, 0.427], ["Dy", 0.6477, 0.9826, 0.6383], ["O", 0.742, 0.5055, 0.7381], ["O", 0.5097, 0.5017, 0.267], ["O", 0.0165, 0.8811, 0.1706], ["O", 0.7624, 0.5064, 0.4668], ["Dy", 0.5613, 0.5296, 0.8781], ["O", 0.7647, 0.9426, 0.1113], ["O", 0.6037, 0.981, 0.4502], ["Mg", 0.1717, 0.2197, 0.6906], ["Dy", 0.104, 0.6537, 0.6031], ["O", 0.2657, 0.691, 0.2061]]}, "structure_after_r2scan": {"lattice_angstrom": [[11.104, 0.057, 0.265], [0.057, 11.331, 0.047], [0.265, 0.047, 11.236]], "sites_fractional": [["O", 0.9502, 0.9134, 0.8937], ["O", 0.8563, 0.994, 0.6507], ["O", 0.156, 0.3253, 0.0496], ["O", 0.5528, 0.1416, 0.6842], ["Dy", 0.3809, 0.5111, 0.6334], ["O", 0.7875, 0.7513, 0.4596], ["O", 0.0606, 0.1359, 0.2798], ["O", 0.2745, 0.8252, 0.9227], ["O", 0.9352, 0.7281, 0.6879], ["Dy", 0.9193, 0.0559, 0.1871], ["Dy", 0.1372, 0.9685, 0.8326], ["O", 0.7591, 0.7097, 0.9406], ["O", 0.3942, 0.4804, 0.9891], ["Dy", 0.4478, 0.9558, 0.3121], ["O", 0.319, 0.3314, 0.564], ["O", 0.2848, 0.9828, 0.2054], ["Dy", 0.7182, 0.8535, 0.3165], ["O", 0.9431, 0.4191, 0.9428], ["Mg", 0.4912, 0.4124, 0.1203], ["O", 0.8035, 0.6989, 0.2079], ["Dy", 0.6734, 0.647, 0.5991], ["Mg", 0.9357, 0.1517, 0.6177], ["Mg", 0.4702, 0.2647, 0.6035], ["Dy", 0.4049, 0.2541, 0.3428], ["O", 0.0161, 0.5042, 0.7041], ["Dy", 0.936, 0.8816, 0.5059], ["Dy", 0.4208, 0.0553, 0.8268], ["Mg", 0.6085, 0.4604, 0.4101], ["O", 0.041, 0.729, 0.4219], ["O", 0.7258, 0.2108, 0.9707], ["Mg", 0.0582, 0.2657, 0.9134], ["O", 0.2486, 0.6065, 0.7418], ["O", 0.3887, 0.275, 0.1471], ["Dy", 0.2922, 0.9478, 0.5652], ["Dy", 0.2101, 0.1765, 0.1552], ["O", 0.4928, 0.3855, 0.7492], ["Dy", 0.876, 0.4019, 0.6025], ["Dy", 0.8836, 0.5808, 0.8341], ["Dy", 0.9726, 0.3041, 0.3421], ["Mg", 0.3339, 0.7598, 0.7622], ["O", 0.2094, 0.2944, 0.3329], ["Dy", 0.9038, 0.6012, 0.3583], ["O", 0.9556, 0.1673, 0.0259], ["O", 0.3422, 0.0918, 0.4267], ["Dy", 0.8896, 0.8075, 0.0562], ["Dy", 0.6318, 0.6393, 0.137], ["Dy", 0.6419, 0.2631, 0.803], ["Dy", 0.6063, 0.0808, 0.056], ["O", 0.0766, 0.239, 0.5432], ["O", 0.8425, 0.2443, 0.4853], ["O", 0.2587, 0.5611, 0.4872], ["O", 0.4956, 0.1982, 0.9272], ["O", 0.1166, 0.9665, 0.4679], ["O", 0.6527, 0.4573, 0.0408], ["O", 0.2509, 0.0838, 0.9632], ["O", 0.8256, 0.2452, 0.7296], ["O", 0.5068, 0.6823, 0.0006], ["O", 0.1965, 0.3375, 0.8109], ["O", 0.1876, 0.8348, 0.6851], ["O", 0.0409, 0.1362, 0.7808], ["Dy", 0.2909, 0.655, 0.0229], ["Dy", 0.8169, 0.3383, 0.0767], ["O", 0.5632, 0.2967, 0.4496], ["O", 0.4575, 0.8981, 0.7161], ["Dy", 0.5835, 0.8171, 0.8756], ["O", 0.5543, 0.1148, 0.2493], ["Mg", 0.1794, 0.3982, 0.4746], ["Mg", 0.3157, 0.939, 0.0433], ["Mg", 0.8468, 0.8536, 0.7684], ["O", 0.1113, 0.5944, 0.9761], ["O", 0.8106, 0.2239, 0.2398], ["Mg", 0.0527, 0.4652, 0.0749], ["O", 0.9346, 0.4508, 0.2103], ["O", 0.3345, 0.8255, 0.4171], ["O", 0.4952, 0.6558, 0.7477], ["O", 0.5174, 0.5821, 0.5024], ["O", 0.8417, 0.9938, 0.3705], ["O", 0.0095, 0.4625, 0.4546], ["O", 0.5445, 0.7765, 0.2639], ["Dy", 0.161, 0.8441, 0.2983], ["Dy", 0.3917, 0.6499, 0.3564], ["O", 0.6942, 0.8023, 0.7062], ["O", 0.2731, 0.0809, 0.7071], ["Mg", 0.1387, 0.4983, 0.8265], ["O", 0.684, 0.9948, 0.8515], ["Dy", 0.8611, 0.0953, 0.8692], ["O", 0.4829, 0.9514, 0.9926], ["Dy", 0.3321, 0.3107, 0.9414], ["Dy", 0.7009, 0.152, 0.3883], ["Mg", 0.1595, 0.1329, 0.4234], ["Dy", 0.6431, 0.9726, 0.6374], ["O", 0.736, 0.508, 0.7397], ["O", 0.524, 0.5074, 0.2604], ["O", 0.0213, 0.8833, 0.1695], ["O", 0.7637, 0.5064, 0.4734], ["Dy", 0.5587, 0.5311, 0.8737], ["O", 0.7617, 0.9457, 0.1218], ["O", 0.6007, 0.9713, 0.4472], ["Mg", 0.1838, 0.229, 0.6785], ["Dy", 0.1077, 0.6583, 0.605], ["O", 0.2681, 0.6962, 0.2075]]}, "run_times": ["r²SCAN and HSE06 on the channel's crystal in our DFT code (4 atoms): 11 s on 16 vCPUs (Intel Xeon).", "melt, quench and vibrations of the glass with PET-MAD, 6 runs (101 atoms): 882 to 2,712 s each on 4 vCPUs (AMD EPYC, Intel Xeon).", "r²SCAN relaxation of the glass in our DFT code, 6 runs (101 atoms): 106 to 504 s each on 16 vCPUs (AMD EPYC, Intel Xeon).", "levels of the glass in our DFT code, once with HSE06 and twice with dielectric-dependent PBE0, 6 runs (101 atoms): 203 to 520 s each on 16 vCPUs (AMD EPYC, Intel Xeon).", "melt and quench of the insulator on the channel with PET-MAD, 10 runs (285 atoms): 888 to 1,859 s each on 16 vCPUs (AMD EPYC, Intel Xeon).", "r²SCAN relaxation of the stack in our DFT code, 10 runs (375 atoms): 327 to 2,000 s each on 16 vCPUs (AMD EPYC, Intel Xeon)."]}